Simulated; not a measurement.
{"formula": "Sr2InSn", "space_group": "P2_1/m", "property": "electric field gradients and quadrupole couplings", "method": {"name": "r²SCAN", "program": "dft", "known_error": "In our tests on 74 crystals, 83 quadrupole couplings of various elements lay typically 10% from the measured ones, and within 25% four times in five, though small ones can be far off."}, "notes": ["The gradients are for atoms at rest. Vzz is the tensor's principal value of largest size. A coupling is the size of eQVzz/h, for the isotope's tabulated quadrupole moment Q (Stone, IAEA, INDC(NDS)-0833, 2021). A site's number counts its element's sites in the structure's order.", "Spin–orbit coupling is left out, which can move the gradients at and beside In and Sn. In our tests it moved some heavy elements' by next to nothing, and Bi's in Bi₂Se₃ by over half."], "caution": "Some of these results are doubtful; see the notes after them.", "values": {"sites": {"Sr1": {"Vzz_1e21_V_per_m2": 1.09, "asymmetry": 0.34, "isotope": "87Sr", "quadrupole_coupling_size_MHz": 8.06, "highest_NQR_line_MHz": 1.33}, "Sr2": {"Vzz_1e21_V_per_m2": 1.3, "asymmetry": 0.94, "isotope": "87Sr", "quadrupole_coupling_size_MHz": 9.57, "highest_NQR_line_MHz": 1.48}, "In": {"Vzz_1e21_V_per_m2": 4.97, "asymmetry": 0.24, "Vzz_axis": "along b", "isotope": "115In", "quadrupole_coupling_size_MHz": 92.8, "highest_NQR_line_MHz": 15.4}, "Sn": {"Vzz_1e21_V_per_m2": 4.24, "asymmetry": 0.39}}}, "structure": {"cell": {"a": 6.638, "b": 4.674, "c": 9.649, "beta": 107.77}, "sites": [["Sr", "2e", 0.2044, 0.25, 0.4285], ["Sr", "2e", 0.7123, 0.25, 0.9327], ["In", "2e", 0.6341, 0.25, 0.2875], ["Sn", "2e", 0.1438, 0.25, 0.7864]], "relaxed_in": "r²SCAN", "starting_structure": "a calculated one from the Alexandria database"}, "ground_state": {"method": "r²SCAN", "program": "dft", "energy_above_hull_meV_per_atom": 11, "magnetic_order": "none"}, "notes_on_the_results": {"notes": ["By Löwdin's projections, In's p orbital along the axis of Vzz holds 0.65 electrons, and the two across it 0.85 each on average. These counts move charge from anions to cations, so they compare only between sites with like neighbours, and to about 0.03 electron. In our tests an imbalance of under 0.2 electron followed the gradient poorly.", "At Sr1, Sr2 and Sn, a coarser mesh of k-points may change the gradient by up to a quarter, or by 0.04 × 10²¹ V/m² where it is small.", "Where the asymmetry is near 1, Vzz's sign and axis say little."]}, "run_times": {"this_property": ["r²SCAN single point with electric field gradients, 2 runs (8 atoms): 16 s (630 k-points) and 31 s (1,386 k-points) on 16 vCPUs (AMD EPYC).", "r²SCAN single point (8 atoms, 320 k-points): 13 s on 16 vCPUs (AMD EPYC).", "Together these used 16 vCPU-minutes."]}}